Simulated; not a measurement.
{"formula": "Ca2Ga3Al5", "space_group": "Ibam", "property": "electric field gradients and quadrupole couplings", "method": {"name": "r²SCAN", "program": "dft", "known_error": "In our tests on 74 crystals, 83 quadrupole couplings of various elements lay typically 10% from the measured ones, and within 25% four times in five, though small ones can be far off."}, "notes": ["The gradients are for atoms at rest. Vzz is the tensor's principal value of largest size. A coupling is the size of eQVzz/h, for the isotope's tabulated quadrupole moment Q (Stone, IAEA, INDC(NDS)-0833, 2021). A site's number counts its element's sites in the structure's order."], "caution": "Some of these results are doubtful; see the notes after them.", "values": {"sites": {"Ca": {"Vzz_1e21_V_per_m2": 0.76, "asymmetry": 0.03, "isotope": "43Ca", "quadrupole_coupling_size_MHz": 0.746, "highest_NQR_line_MHz": 0.16}, "Ga1": {"Vzz_1e21_V_per_m2": -5.99, "asymmetry": 0.02, "isotope": "69Ga", "quadrupole_coupling_size_MHz": 24.8, "highest_NQR_line_MHz": 12.4}, "Ga2": {"Vzz_1e21_V_per_m2": -2.66, "asymmetry": 0.17, "isotope": "69Ga", "quadrupole_coupling_size_MHz": 11.0, "highest_NQR_line_MHz": 5.54}, "Al1": {"Vzz_1e21_V_per_m2": -0.96, "asymmetry": 0.56, "Vzz_axis": "along a", "isotope": "27Al", "quadrupole_coupling_size_MHz": 3.39, "highest_NQR_line_MHz": 0.965}, "Al2": {"Vzz_1e21_V_per_m2": -1.42, "asymmetry": 0.09, "Vzz_axis": "at 57° to its shortest bond (to Ga)", "isotope": "27Al", "quadrupole_coupling_size_MHz": 5.03, "highest_NQR_line_MHz": 1.51}, "Al3": {"Vzz_1e21_V_per_m2": -0.44, "asymmetry": 0.4, "Vzz_axis": "at 28° to its shortest bond (to Ga)", "isotope": "27Al", "quadrupole_coupling_size_MHz": 1.56, "highest_NQR_line_MHz": 0.455}}}, "structure": {"cell": {"a": 10.907, "b": 12.199, "c": 6.088}, "sites": [["Ca", "8j", 0.2424, 0.1258, 0], ["Ga", "4a", 0, 0, 0.25], ["Ga", "8j", 0.1409, 0.3807, 0], ["Al", "4b", 0.5, 0, 0.25], ["Al", "8g", 0, 0.2617, 0.25], ["Al", "8j", 0.1313, 0.8719, 0]], "relaxed_in": "r²SCAN", "starting_structure": "a calculated one from the Alexandria database"}, "ground_state": {"method": "r²SCAN", "program": "dft", "energy_above_hull_meV_per_atom": 21, "magnetic_order": "none"}, "notes_on_the_results": {"notes": ["At Al3, a coarser mesh of k-points changes the gradient by 6%.", "By Löwdin's projections, Al1's p orbital along the axis of Vzz holds 0.75 electrons, and the two across it 0.64 each on average; Al2's p orbital along the axis of Vzz holds 0.80 electrons, and the two across it 0.65 each on average; Al3's p orbital along the axis of Vzz holds 0.76 electrons, and the two across it 0.77 each on average. These counts move charge from anions to cations, so they compare only between sites with like neighbours, and to about 0.03 electron. In our tests an imbalance of under 0.2 electron followed the gradient poorly.", "At Ca, Ga1 and Ga2, a coarser mesh of k-points may change the gradient by up to a quarter, or by 0.04 × 10²¹ V/m² where it is small."]}, "run_times": {"this_property": ["r²SCAN single point with electric field gradients, 2 runs (20 atoms): 13 s (256 k-points) and 19 s (540 k-points) on 16 vCPUs (AMD EPYC).", "r²SCAN single point (20 atoms, 256 k-points): 19 s on 16 vCPUs (AMD EPYC).", "Together these used 14 vCPU-minutes."]}}